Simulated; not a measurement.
{"formula": "La2Pt3SnSi4", "space_group": "P-4m2", "property": "Bader charges", "method": {"name": "r²SCAN, with Bader's analysis of the density", "program": "our DFT code", "known_error": "In our tests on over 100 crystals, our DFT code's and VASP's mean charges of an element differed by 0.01 e in the median, and by about 0.3 e at most, in perchlorates, where our DFT code's match a calculation with all the electrons."}, "notes": ["Sites are numbered by element in the order of the structure's list, and are given only where an element's atoms differ by 0.05 e or more.", "A Bader charge is not an oxidation state: in a salt it's usually smaller, and in an alloy it also counts how the atoms share the space.", "Our own script averages the atoms' charges, and gives any maximum of the density on a bond between two like atoms of a non-metal or metalloid to those atoms.", "Electrons between the atoms, as in an electride, count as an atom's unless the density has a maximum there.", "The values leave out spin–orbit coupling.", "The remaining notes are on the crystal's structure and ground state.", "r²SCAN puts grey tin, the reference for Sn, about 0.1 eV per atom too far below white tin, the metal (against the real difference in Mehl et al., arXiv:2010.07168). So a metal's formation energy can be about 0.1 eV too high for each Sn atom, as our fit to measured intermetallics also finds, with a wide scatter. That changes its energy above the hull only where elemental Sn is a competing phase."], "structure": {"cell": {"a": 4.331, "c": 10.204}, "sites": [["La", "2g", 0, 0.5, 0.262], ["Pt", "1a", 0, 0, 0], ["Pt", "2g", 0, 0.5, 0.614], ["Sn", "1b", 0.5, 0.5, 0], ["Si", "1c", 0.5, 0.5, 0.5], ["Si", "1d", 0, 0, 0.5], ["Si", "2g", 0, 0.5, 0.8496]], "relaxed_in": "r²SCAN", "starting_structure": "a calculated one from the Alexandria database"}, "values": {"mean_charges_e": {"La": 1.58, "Pt": -1.7, "Sn": 0.16, "Si": 0.45}, "charges_of_unlike_sites_e": {"Pt1": -1.25, "Pt2": -1.93, "Si1": 0.82, "Si2": 0.83, "Si3": 0.08}, "mean_basin_volumes_Å3": {"La": 20.7, "Pt": 24.2, "Sn": 20.3, "Si": 14.3}}, "ground_state": {"method": "r²SCAN", "program": "our DFT code", "energy_above_hull_meV_per_atom": 52, "magnetic_order": "none"}, "run_times": {"this_property": ["Our DFT code, r²SCAN single point with Bader charges (10 atoms, 486 k-points): 42 s on 4 vCPUs (AMD EPYC)."]}}